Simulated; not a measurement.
{"formula": "LaNi2", "space_group": "I4_1/amd", "property": "plasma frequency and Fermi velocity", "method": {"name": "r²SCAN", "program": "The DFT code and BoltzTraP2 26.3.1", "known_error": "In our tests on 28 metals, its plasma frequencies missed the measured ones by 13% in the median and were mostly too high, most of all in the magnets Fe and FeSn, at 1.7 and 2.6 times the measured."}, "notes": ["BoltzTraP2 interpolated the bands from 161 irreducible k-points. The sums over the Fermi surface are at 300 K, without spin–orbit coupling. The plasma frequency is Drude's, unscreened. All electrons are taken to have one mean free path λ, which isn't calculated. Correlations that make electrons heavier are left out.", "These are the figures of the magnetic order that is given, and can change much with that order."], "caution": "The crystal's structure or ground state is in some doubt; see the notes after the results.", "structure": {"origin_choice": 2, "cell": {"a": 4.023, "c": 14.104}, "sites": [["La", "4a", 0, 0.75, 0.125], ["Ni", "8e", 0, 0.25, 0.2924]], "relaxed_in": "r²SCAN", "starting_structure": "a calculated one from the Alexandria database"}, "values": {"plasma_frequency_eV": 2.94, "rms_fermi_velocity_1e5_m_per_s": 2.77, "resistivity_times_mean_free_path_1e-16_ohm_m2": 17.4, "lowest_plasma_frequency_eV": 2.16, "highest_plasma_frequency_eV": 3.26, "resistivity_times_mean_free_path_along_best_axis_1e-16_ohm_m2": 14.7, "resistivity_times_mean_free_path_along_worst_axis_1e-16_ohm_m2": 27.2, "spin_polarisation_of_current_percent": 15}, "ground_state": {"method": "r²SCAN", "program": "dft", "energy_above_hull_meV_per_atom": 22, "magnetic_order": "ferromagnetic", "kind_of_order_is_decided_in_this_method": false}, "notes_on_the_results": {"notes": ["The plasma frequency is 3.26 eV in the ab plane and 2.16 along c, with a root mean square of 2.94.", "The resistivity times λ is 14.7 × 10⁻¹⁶ Ω m² in the ab plane and 27.2 along c, with a harmonic mean of 17.4.", "The mean plasma frequency is 2.23 eV for the majority spin and 1.91 eV for the minority spin, which add in squares. In these sums the two spins have 0.37 and 0.45 states per eV and atom, with root-mean-square velocities of 3.15 and 2.42 × 10⁵ m/s. With one relaxation time, the current's spin polarisation is 15%, in favour of the majority spin.", "The remaining notes are on the crystal's structure and ground state.", "The magnetic order is undecided, since the lowest states are too close to rank with confidence. DFT often gives a metal weak moments that the real one lacks, so this one's may not be real."]}, "run_times": {"this_property": ["r²SCAN single point with band energies, 3 runs (6 atoms, 800 k-points, spin-polarised): from 18 s (bands at 87 k-points) to 32 s (bands at 320 k-points) on 16 vCPUs (Intel Xeon), summing to 71 s.", "BoltzTraP2, band interpolation and Boltzmann transport, 2 runs (6 atoms, 12 bands): 5 s (161 irreducible k-points) and 6 s (87 irreducible k-points) on 4 vCPUs (AMD EPYC).", "Together these used 20 vCPU-minutes."]}}